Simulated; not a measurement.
{"formula": "La2GeSi2", "space_group": "C2/m", "property": "optical response and colour of a metal", "method": {"name": "r²SCAN", "program": "dft", "known_error": "In our tests on 21 metals, its reflectance near 633 nm missed the measured one by 4 percentage points in the median, but by 19 to 28 in copper, TiN and AuAl₂, and in an earlier test by 38 in VN."}, "notes": ["The spectrum is that of independent particles, without local fields or spin–orbit coupling. The free electrons' damping isn't calculated, but taken as 0.1 eV. The transitions between bands are smeared by 0.1 eV, and their lifetimes, which would smooth peaks and dips, are left out.", "A reflectance is a flat surface's at normal incidence, and the colour is that of its mirror reflection in daylight. They and ε are means over polarisations. The film is free-standing and has that mean ε, and the sunlight is AM1.5G. The sphere is far smaller than the wavelength, and a value for a range is a mean over photon energy. The dip is the lowest clear local minimum from 390 to 750 nm, and its place is only rough.", "r²SCAN misplaces the f levels of La, so the transitions from or to them are unreliable.", "The lowest plasmon is taken as the first energy at which ε₁ rises through zero with an ε₂ under 2, or under 5 if that zero is sharp. The strongest peak of energy loss can lie far higher. Over 8 eV ε₁ often grazes zero, so the plasmon can be many eV wide, and another zero could have counted. Its energy hasn't been tested against measurement."], "values": {"unscreened_plasma_energy_of_free_electrons_eV": 2.57, "least_unscreened_plasma_energy_over_polarisations_eV": 2.35, "polarisation_of_plasmon_and_onset": "in the direction in which the crystal conducts best", "lowest_plasmon_eV": 13.66, "interband_onset_eV": null, "reflectance_percent": {"450 nm": 46, "550 nm": 50, "633 nm": 55, "650 nm": 56}, "permittivity_at_633_nm": {"ε1": -2.3, "ε2": 18}, "dip_in_reflectance": {"wavelength_nm": 420, "reflectance_percent": 44}, "interband_ε2": {"0.5 eV": 77, "0.75 eV": 54, "1 eV": 39, "1.25 eV": 29, "1.5 eV": 24, "2 eV": 17, "3 eV": 13, "5 eV": 8.8}, "plasmonic_quality_−ε1/ε2_at_633_nm": 0.13, "colour_CIELAB": {"L*": 76, "a*": 1, "b*": 5, "C*": 5}, "sunlight_absorbed_by_an_opaque_piece_percent": 44, "daylight_through_a_10_nm_film_percent": 28, "width_of_hyperbolic_range_eV": 0.0, "absorption_of_a_small_sphere_in_water_um2_per_um3": {"400 to 700 nm": 17, "700 to 1350 nm": 5.2}, "mean_interband_ε2_from_800_to_2500_nm": 43}, "structure": {"cell": {"a": 11.234, "b": 4.399, "c": 10.86, "beta": 115.52}, "sites": [["La", "4i", 0.1056, 0, 0.4029], ["La", "4i", 0.2921, 0, 0.8602], ["Ge", "4i", 0.4405, 0, 0.1912], ["Si", "4i", 0.0231, 0, 0.9052], ["Si", "4i", 0.3896, 0, 0.3938]], "relaxed_in": "r²SCAN", "starting_structure": "a calculated one from the Alexandria database"}, "ground_state": {"method": "r²SCAN", "program": "dft", "energy_above_hull_meV_per_atom": 80, "magnetic_order": "none"}, "notes_on_the_results": {"notes": ["The free electrons' plasma energy is 2.57 eV (2.9 at 3° from c, 2.4 along b and 2.4 nearly perpendicular to the bc plane). The plasmon is given for light polarised in the direction in which the crystal conducts best. That polarisation's ε₁ first rises through zero at 0.28 eV, but with an ε₂ of 152 that is too damped to count as a plasmon. The lowest zero that is sharp, or has little loss, is the plasmon at 13.66 eV.", "For light polarised in the direction in which the crystal conducts best, the ε₂ of the transitions between bands is already over 1 at 0.3 eV, the lowest energy that is looked at, so no onset is given. A clear window, in which it stays under 1 just above the plasmon, is looked for only where the plasmon lies under 5 eV.", "At 633 nm, by axis, ε is −5.3 + 17i along c, −3.5 + 20i along b and 2.0 + 17i perpendicular to the bc plane. Depending on the polarisation, the reflectance runs from 49 to 57%, a contrast of 8 points.", "The absorption of a small sphere of it in water has no strong, clear peak between 0.5 and 5 eV, but rises to 60 μm² per μm³ by 5 eV. The sphere's plasmon needs ε₁ near −3.5 and a small ε₂.", "From 0.3 eV, the lowest energy that is looked at, to 4.31 eV, ε₁ is negative for one polarisation and positive for another. But to count as hyperbolic it has to be larger in size than ε₂ in both, and no such range is 0.05 eV wide. Within that stretch it comes nearest at 1.24 eV, where ε is −11 + 34i at 7° from c and 6.2 + 22i nearly perpendicular to the bc plane."]}, "run_times": {"this_property": ["r²SCAN single point with independent-particle optics (10 atoms, 288 k-points, 144-point k-mesh for the optics, 162 bands, k·p interpolation between the k-points): 45 s on 16 vCPUs (AMD EPYC)."]}}